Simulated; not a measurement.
{"fragment": "CH3CH2CO", "formula": "C3H5O", "face": "Co(0001)", "about": "Part of a network of reactions for the thermal atomic layer deposition of Co on itself. The slab was cut from the crystal at rev-vdW-DF2's lattice (a = 2.478, c = 4.003 Å), and is 6.0 Å thick, with its lowest 50% of atoms held. It's a magnet in rev-vdW-DF2, with up to 1.7 μB on an atom, and the learned potentials that proposed its structures take no spin. In rev-vdW-DF2's tests of this slab with Cl, CO and an adatom, a finer k-mesh than the energies' moved an energy of adsorption by up to 0.02 eV (1.2%), a wider cell (where the site was the same) by 0.01 eV (0.7%), and more held layers by 0.02 eV (0.9%), where the percentages are of those energies' mean size. r²SCAN+rVV10 makes the clean slab a stronger magnet than rev-vdW-DF2 does (1.80 μB an atom against 1.67), and can stand apart on it: counted from CH₄ and H₂, it puts a C atom 0.67 eV higher, against at most 0.13 on the pure metals without spin.", "method": "Plane-wave PAW DFT. rev-vdW-DF2 made the structures and vibrations, from starts that learned potentials proposed, and r²SCAN+rVV10, optB88-vdW and RPBE are single points on those structures. optB88-vdW is close kin to rev-vdW-DF2, so their agreement shows little, and RPBE has no dispersion, so it binds large fragments too weakly. A star marks what is adsorbed. Each fragment is alone in its cell on a clean face, where a film that grows is crowded and rough. Energies are electronic, with no zero-point energy unless they say so. The slab is Co64, with its lowest 32 atoms held, in a cell of 0.85 nm² by 25 Å, with a dipole correction. Its k-mesh is 2×2 shifted for structures and 3×3 shifted for energies, which are extrapolated from a Gaussian smearing of 0.2 eV. Each energy had a search for lower electronic states. rev-vdW-DF2's also tested for a magnet, and the other methods have spin only where it found one. Free molecules and solids were relaxed in rev-vdW-DF2 too, in cells and meshes of their own, and each method has one cutoff for them and the slab. Atoms count as bonded within 1.22 times the sum of their covalent radii plus 0.1 Å, and hollows of different stacking aren't told apart. Wavenumbers are with the slab held still, so by the reduced mass the stretch of a bond to one of its atoms is too low, by up to about half where that atom is much the lighter.", "search": "The learned potential PET-MAD relaxed 112 starts, which were made by docking it at random sites. It then tried 64 changes to the lowest. Another learned potential relaxed 144 more starts. DFT relaxed 5 of the proposed structures.", "known_errors": ["Against 9 binding energies of H, O and small molecules on Ru, Rh and Ir, derived from measurements, the mean absolute error was 0.33 eV (29% of the mean size) in rev-vdW-DF2, 0.49 (43%) in r²SCAN+rVV10, 0.33 (29%) in optB88-vdW and 0.29 (25%) in RPBE. In rev-vdW-DF2, all of them were too strong. RPBE's error is mostly that of NH₃ and two alkanes, which it binds too weakly or not at all. In rev-vdW-DF2, 7 differences between them of over 0.2 eV (0.61 on average) were 25% off, and 100% had the right sign. So rev-vdW-DF2 missed our pass mark (0.2 eV and 25%, with differences under 50% off and 85% right in sign). Trends between faces are barely tested. No measured case had a halogen, a precursor or a large ligand, or was on Mo or a compound.", "A random 75 early fragments were searched again, about three times as hard and from another seed. In rev-vdW-DF2 that found a state over 0.1 eV lower (3% of a mean formation energy) in 6 of them, by at most 0.8 eV. The larger ones among them had had about 50 to 65 starts on PET-MAD, where later ones have 112."], "first_starts_that_became_something_else_on_PET-MAD": {"CH3CHCO* + H*": 2}, "formation_energy_eV": {"reaction": "3 CH4(g) + H2O(g) → CH3CH2CO* + 4.5 H2(g)", "rev-vdW-DF2": 2.29, "r²SCAN+rVV10": 2.62, "optB88-vdW": 2.23, "RPBE": 3.62, "range": "1.39 eV, 52% of their mean size (0.39 eV without RPBE)", "signs": "agree"}, "in_rev-vdW-DF2": {"bonded": "C to 2 Co; O to 2 Co", "bonds_to_the_slab_Å": {"C8–Co(s)": [1.87, 2.1], "O9–Co(s)": [2.0, 2.09]}, "own_bonds_Å": {"C1–H2": 1.1, "C1–H3": 1.1, "C1–H4": 1.1, "C1–C5": 1.54, "C5–H6": 1.1, "C5–H7": 1.1, "C5–C8": 1.51, "C8–O9": 1.32}, "bader_charge_e": -0.58, "bader_charges_e": {"C1": 0.03, "H2": 0.01, "H3": 0.01, "H4": 0.01, "C5": 0.05, "H6": 0.01, "H7": 0.02, "C8": 0.34, "O9": -1.05}, "work_function_eV": {"clean": 5.21, "with_it": 4.65}, "d_band_centre_of_the_bonded_atoms_when_clean_eV": -1.39, "moment_of_the_cell_μB": {"clean": 106.89, "with_it": 105.72}, "largest_move_of_a_slab_atom_Å": 0.11, "wavenumbers_cm-1": "61 75 134 156 193 223 261 340 449 582 774 891 979 1020 1084 1178 1234 1270 1353 1404 1440 1449 2916 2946 2962 3014 3026", "poses_and_their_eV_above_it_on_the_structures_mesh": [["C to 2 Co; O to 2 Co", 0.0], ["C to 1 Co; O to 1 Co", 0.1], ["C to 3 Co; O to 2 Co", 0.13]], "structure_Å": "C1 0.00 0.00 3.70; H2 -0.95 -0.05 3.15; H3 0.21 1.05 3.94; H4 -0.10 -0.56 4.64; C5 1.14 -0.60 2.85; H6 0.91 -1.65 2.60; H7 2.09 -0.57 3.41; C8 1.32 0.19 1.58; O9 2.06 1.29 1.69; Co(s) 0.27 0.13 0.03; Co(s) 2.81 0.15 0.10; Co(s) 1.56 2.35 0.07"}, "run_times": ["a search for a fragment's poses with the learned potential PET-MAD (73 atoms): 483 s on 16 vCPUs (AMD EPYC).", "relaxations with a learned potential, and not DFT (73 atoms): 20 s on one shared H100.", "rev-vdW-DF2 relaxation of a slab, 6 runs (64 to 73 atoms): 82 to 787 s each on 16 vCPUs (AMD EPYC, Intel Xeon).", "rev-vdW-DF2 single point on a slab, with a search for lower electronic states, 3 runs (64 to 73 atoms): 125 to 431 s each on 16 vCPUs (AMD EPYC, Intel Xeon).", "r²SCAN+rVV10 single point on a slab, with a search for lower electronic states, 2 runs (64 to 73 atoms): 301 to 630 s each on 16 vCPUs (AMD EPYC, Intel Xeon).", "optB88-vdW single point on a slab, with a search for lower electronic states, 2 runs (64 to 73 atoms): 136 to 902 s each on 16 vCPUs (AMD EPYC, Intel Xeon).", "RPBE single point on a slab, with a search for lower electronic states, 2 runs (64 to 73 atoms): 103 to 160 s each on 16 vCPUs (AMD EPYC).", "rev-vdW-DF2 force constants of an adsorbate by finite differences in the DFT code, 2 runs (73 atoms): 1,019 to 1,246 s each on 16 vCPUs (Intel Xeon)."]}